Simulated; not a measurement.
{"formula": "La21Mn8C12Sb7", "space_group": "Fm-3m", "property": "surface energy and work function", "of": {"face": "(1 1 1)", "terminations": ["3 Sb, with 3 La at 0.45 Å beneath it as cut", "3 Mn, with 3 C at 0.86 Å beneath it as cut"]}, "method": {"name": "r²SCAN on a slab", "program": "dft", "known_error": "In our r²SCAN tests on four faces of Fe and Ni, work functions were 0.25 to 1.0 eV too low, and Fe's mean surface energy matched measurement; other magnets' are untested."}, "notes": ["The slab was started in the crystal's magnetic order, and no other was tried at the face.", "The surface stress is rough: in our test on one face of a metal, it went from 0.8 to 1.9 N/m with the mesh and the thickness.", "The moments are sizes, for each element's outermost atoms, however deep those lie. Each is within a sphere whose radius is about 0.4 of its atom's shortest bond, so a change in that bond at the face changes the value by that alone.", "The slab's two sides differ, so its energy and stress are their means, and any pair of numbers is in the order of the terminations.", "The slab is bare and stoichiometric. A learned potential (PET-OMat) chose its cut and starting positions, from which r²SCAN relaxed it, with its middle held. A reconstruction may have been missed, and no other thickness was tried.", "The values leave out spin–orbit coupling.", "The remaining notes are on the crystal's structure and ground state.", "r²SCAN can give a metal moments that are too large, or that the real one lacks, and can choose the wrong order."], "caution": "Some of these results are doubtful; see the notes after them.", "structure": {"cell": {"a": 16.609}, "sites": [["La", "4a", 0, 0, 0], ["La", "32f", 0.1369, 0.1369, 0.1369], ["La", "48i", 0.5, 0.1702, 0.1702], ["Mn", "32f", 0.3065, 0.3065, 0.3065], ["C", "48g", 0.1043, 0.25, 0.25], ["Sb", "4b", 0.5, 0.5, 0.5], ["Sb", "24e", 0.2065, 0, 0]], "relaxed_in": "r²SCAN", "starting_structure": "a measured one from the Crystallography Open Database", "slab": {"atoms": 96, "thickness_A": 19.2, "surface_cell": {"a": 11.74, "b": 11.74, "gamma": 60.1}}}, "values": {"mean_surface_energy_J_per_m2": 0.95, "work_function_eV": [3.16, 3.24], "mean_tensile_surface_stress_averaged_over_directions_N_per_m": 0.6, "outer_atoms_move_out_from_slab_middle_A": [{"Sb": -0.06}, {"Mn": {"least": -0.18, "greatest": -0.03}}], "moment_within_spheres_of_topmost_atoms_μB": [{"Mn": 2.4}, {"Mn": {"least": 3, "greatest": 3.36}}], "their_moment_within_spheres_in_the_crystal_μB": [{"Mn": 2.38}, {"Mn": 2.38}]}, "ground_state": {"method": "r²SCAN", "program": "dft", "energy_above_hull_meV_per_atom": 0, "magnetic_order": "antiferromagnetic"}, "notes_on_the_results": {"notes": ["Those differ slightly, which adds to the error of any difference between the runs, and can by itself fail a check.", "The cut breaks 10.9 La–La (3.94 to 4.00 Å), 10.0 La–Sb (3.41 to 4.00 Å), 7.5 La–Mn (3.09 to 3.27 Å), 2.5 La–C (2.69 to 2.72 Å), 2.5 Mn–C (1.98 to 1.99 Å) and 2.5 Mn–Mn (2.64 to 2.69 Å) bonds per nm², for the two new faces together.", "Another cut of this face gives 0.96 J/m², as the mean of its two sides.", "The remaining notes are on the crystal's structure and ground state.", "In its magnetic order, a distortion strains the crystal by up to 0.3% and shifts atoms by up to 0.04 Å, which is averaged out in the structure that is given."]}, "run_times": {"this_property": ["The learned potential PET-OMat, first guess at the structure, which DFT may not use (48 atoms): 12 s on 4 vCPUs (Intel Xeon).", "The learned potential PET-OMat, screening and relaxations of candidate slabs, 3 runs (at most 96 atoms): from 55 s (1 face) to 2.1 min (3 faces) on 16 vCPUs (AMD EPYC), summing to 4.4 min.", "r²SCAN relaxation in a fixed cell (96 atoms, 16 k-points, spin-polarised, cell with vacuum, 12 steps): 6.8 h on 32 vCPUs (Intel Xeon).", "r²SCAN single point, 6 runs (spin-polarised): from 10 min (48 atoms, 200 k-points) to 23 min (96 atoms, 25 k-points, cell with vacuum) on 32 vCPUs (Intel Xeon), summing to 1.7 h.", "r²SCAN single point (48 atoms, 175 k-points, spin-polarised): 15 min on 16 vCPUs (Intel Xeon).", "r²SCAN relaxation in a fixed cell, 3 runs (96 atoms, spin-polarised, cell with vacuum, 8 steps): from 20 min (12 k-points) to 41 min (16 k-points) on 32 vCPUs (Intel Xeon), summing to 95 min.", "Together these used 327 vCPU-hours.", "These runs were for 4 cuts of its faces together."]}}